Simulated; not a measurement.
{"formula": "LaAgTeS", "space_group": "R-3m", "property": "large polarons", "method": {"name": "r²SCAN+rVV10, by Fröhlich's model and Feynman's solution of it, from the band masses, the Born charges and the vibrations at Γ, with the response to a field in r²SCAN", "program": "dft", "known_error": "In our tests on six simple semiconductors and halides, the electrons' coupling lay within 20% of the value that follows from measurements in five (listed by Devreese, arXiv:cond-mat/0004497) and was half of it in CuCl (whose measured phonon we took from memory), and holes, edges of d or f bands and compounds of Pb, Bi or Po weren't tested."}, "notes": ["Spin–orbit coupling is left out. Where an edge is made of the levels of Te, other than s levels, it can change that carrier's mass severalfold, and the other values change with the mass.", "Masses are in electron masses, at the polar phonons' energy from each band edge, and α is the Fröhlich coupling. The model leaves out short-range forces, which can trap a carrier whatever its α.", "Here k is in the reciprocal vectors of the cell that is given.", "The remaining notes are on the crystal's structure and ground state.", "r²SCAN+rVV10 puts Cu's and Ag's filled d levels too high, so such a compound's gap is typically 0.6 to 1.1 eV too narrow, and can close.", "With spin–orbit coupling a gap in r²SCAN+rVV10 is usually too narrow, so it needn't be nearer the real one than the gap without."], "values": {"electron_frohlich_coupling": 1.38, "electron_polaron_binding_meV": 35, "electron_polaron_mass_m_e": 1.2, "hole_frohlich_coupling": 1.66, "hole_polaron_binding_meV": 43, "hole_polaron_mass_m_e": null, "mean_longitudinal_polar_phonon_meV": 25}, "structure": {"cell": {"a": 4.676, "c": 35.118}, "sites": [["Ag", "6c", 0, 0, 0.1928], ["La", "6c", 0, 0, 0.3861], ["Te", "6c", 0, 0, 0.1115], ["S", "6c", 0, 0, 0.3034]], "relaxed_in": "r²SCAN+rVV10", "starting_structure": "a calculated one from the Alexandria database"}, "ground_state": {"method": "r²SCAN+rVV10", "program": "dft", "energy_above_hull_meV_per_atom": 14, "magnetic_order": "none"}, "notes_on_the_results": {"notes": ["ε∞ is 7.95 and ε₀ is 15.3, and 1/ε∞ − 1/ε₀, as a mean over directions, is 0.0605. The longitudinal polar modes that screen most lie between 14 and 35 meV.", "Electrons, at a point near k = (0.31, 0.31, 0): the conductivity mass is 0.89, and α uses ⟨√m⟩² = 0.93. Summed over the polar modes, α is 1.38, and with a mean phonon of 25 meV the length √(ħ/2mω) is 12.7 Å. The polaron is bound by 35.5 meV, and its mass is 1.2. With the band's anisotropy, the coupling adds to the polaron's mass, to first order, as α = 1.54 would in a round band. By direction and band, the masses run from about 0.60 to 2.4 or more, so one mass stands for them only roughly.", "Holes, at the zone-boundary point k = (0, 0, 1.5): the conductivity mass is 1.2, and α uses ⟨√m⟩² = 1.4, over 2 bands. Summed over the polar modes, α is 1.66, and with a mean phonon of 25 meV the length √(ħ/2mω) is 10.5 Å. The polaron is bound by 43.2 meV, and its mass is 1.8. With the band's anisotropy, the coupling adds to the polaron's mass, to first order, as α = 2.13 would in a round band. The bands' mixing, which is left out, would make the polaron heavier. By direction and band, the masses run from about 0.57 to 7.6 or more, so one mass stands for them only roughly. The band is no ellipsoid, and by a rough estimate its warping could change the polaron's mass by over a fifth. So the polaron's mass counts as no value.", "Each band within 0.12 eV of an edge is calculated out to 0.4 Å⁻¹ from it, and interpolated smoothly between the calculated directions. The conductivity mass is from the carriers' mean squared speed in those bands, by Boltzmann's weights. Their kT is set to two fifths of the phonons' energy, so that a parabolic band's current would be carried at that energy.", "For the coupling and the range of masses, a band is taken as a parabola in each direction, which understates α and the polaron's mass where it flattens further out. Where it doesn't reach the phonons' energy, the parabola is fitted where it comes nearest to that, and is rough. In the coupling, a split-off band counts by its Boltzmann factor at 300 K, or is left out if it's over 0.04 eV away and flat in some direction. A polaron's mass is the conductivity mass times the factor that Feynman's whole solution gives for the ellipsoid that best fits its band."]}, "run_times": {"this_property": ["r²SCAN+rVV10 finite-difference Γ-point phonons with their ground state (8 atoms, 100 k-points): 30 s on 16 vCPUs (AMD EPYC).", "r²SCAN DFPT permittivity and Born charges with their ground state (8 atoms, 100 k-points, further k-points of its own for the field's response): 23 s on 16 vCPUs (AMD EPYC).", "r²SCAN+rVV10 single point with band energies (8 atoms, 49 k-points, bands at 197 k-points): 11 s on 16 vCPUs (AMD EPYC).", "r²SCAN+rVV10 single point with band energies, 2 runs (8 atoms, 49 k-points): 7 s (bands at 1 k-point) and 15 s (bands at 56 k-points) on 4 vCPUs (AMD EPYC).", "Together these used 19 vCPU-minutes."]}}